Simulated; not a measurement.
{"formula": "Mo2O4(P2O7)", "space_group": "Pnma", "property": "point defect", "of": {"defect": "N on O's site", "site": ["O", "4c", 0.414, 0.25, 0.8633]}, "method": {"name": "HSE06 supercell at one k-point, with the atoms held where r²SCAN left them after a search in PBEsol, and corrected for its size, with a higher spin's energy counted from its closed shell's by a second code", "program": "VASP 6.6.1, with our DFT code for the band gap and the permittivities, our DFT code for the energy of a higher spin against its closed shell, and pydefect 0.10.1 for the correction", "known_error": "Only two deep acceptors' levels were checked, which were 0.06 and 0.13 eV deeper than measured. None of those checks against measurement had a state whose energy was counted from its closed shell's by a second code, as one is here."}, "notes": ["The remaining notes are on the crystal's structure and ground state.", "A real form can lie above another if it is made at high pressure or temperature. DFT can also misrank two forms, as r²SCAN puts rutile above anatase, and hcp Co above bcc.", "In a wide-gap oxide of Ti, V, Nb, Ta, Mo or W, the gap in r²SCAN is typically 0 to 15% below the measured edge of absorption, by our tests."], "caution": "Some of these results are doubtful; see the notes after them.", "structure": {"cell": {"a": 12.681, "b": 6.315, "c": 10.621}, "sites": [["Mo", "4c", -0.0005, 0.25, 0.2231], ["Mo", "4c", 0.2498, 0.25, 0.4778], ["P", "4c", 0.0306, 0.25, 0.6883], ["P", "4c", 0.3436, 0.25, 0.9861], ["O", "4c", 0.046, 0.25, 0.0758], ["O", "4c", 0.107, 0.25, 0.5806], ["O", "4c", 0.112, 0.25, 0.3145], ["O", "4c", 0.3299, 0.25, 0.6019], ["O", "4c", 0.3363, 0.25, 0.3516], ["O", "4c", 0.4101, 0.25, 0.1006], ["O", "4c", 0.414, 0.25, 0.8633], ["O", "8d", 0.037, 0.0547, 0.7719], ["O", "8d", 0.2265, 0.5558, 0.4703]], "relaxed_in": "r²SCAN", "starting_structure": "a measured one from the Crystallography Open Database"}, "values": {"host_band_gap_eV": 4.22, "stable_charges": null, "transition_levels": [{"charges": "+1/0", "above_valence_band_eV": null, "below_conduction_band_eV": null}, {"charges": "0/-1", "above_valence_band_eV": 2.14, "below_conduction_band_eV": 2.08}]}, "ground_state": {"method": "r²SCAN", "program": "our DFT code", "energy_above_hull_meV_per_atom": 17, "magnetic_order": "none"}, "notes_on_the_results": {"notes": ["Charges from +1 to −1 were calculated, in a supercell of 120 atoms whose images lie 12.4 Å apart. There, at one mean-value k-point, away from Γ, VASP relaxed eleven defect structures with PBEsol, and then, with r²SCAN, the best at each charge that the defect held. A relaxation stops, often at its first step in the second functional, once it is predicted to gain under 4 meV more in the first or 8 meV in the second, and that gain is counted. One that runs out of steps may have up to 50 meV left. The size correction (after Kumagai and Oba) uses a static permittivity of 5.9 to 10.5 by axis. Of three sites it is on the one that is lowest at a charge of −1, by 0.19 and 0.74 eV in PBEsol. Its other charges were started only there, and on another site its levels may differ. Of the nine sites that O has, only three were calculated.", "VASP then ran HSE06 on three of the defect's structures and on the perfect cell, with the atoms held. Those are the states that were stable in r²SCAN or might become so, and the hybrid hasn't tested any other charge. The valence-band top is the perfect cell's highest level, moved by r²SCAN's step from its k-point to the true top, and the gap of 4.2 eV is HSE06's by our DFT code.", "The level (0/−1) lies 2.14 eV above the valence-band top and 2.08 eV below the conduction-band bottom.", "At a charge of −1, it has 2 P at 1.54 Å, where O had 2 P at 1.58 Å. At a charge of 0, with one unpaired electron and 60% of the atoms' spin on one N, it has 2 P at 1.59 Å, where O had 2 P at 1.58 Å, and lies 0.4 Å off the site. At a charge of +1, with two unpaired electrons and 60% of the atoms' spin on one N, it has 2 P at 1.66 Å, where O had 2 P at 1.58 Å.", "Where a closed shell's last filled and first empty orbitals lay close in energy and were at least partly localised, our DFT code relaxed it in r²SCAN both without spin and as a triplet. For the charge of +1, where they lay 0.12 eV apart, the triplet was then relaxed in VASP too, and there it lies 0.54 eV lower than the closed shell, and so takes its place. Our DFT code then ran HSE06 on both spins, each held at its own structure in r²SCAN. The higher spin's energy is VASP's for the closed shell plus our DFT code's difference, and its atoms' spins are our DFT code's, by Hirshfeld's partition. In HSE06 the triplet at +1 is 0.91 eV lower than the closed shell, and takes its place. No state with opposed spins and no net moment was sought.", "At a charge of +1, HSE06 leaves a force of 1.0 eV/Å, net of any in the perfect cell, on an atom, so that state might gain up to some tenths of an eV by relaxing.", "Each charge's spin was chosen at a k-point that splits degenerate levels, and in PBEsol unless another came close there or a triplet was run as above, so a higher one may be the true one. Only the nearest neighbours are listed, so longer bonds may be left out.", "In the study in r²SCAN, the last hole at a charge of +1 is bound hardly more deeply, if at all, than one that traps itself in the perfect crystal, which gains 0.82 eV with its self-interaction avoided. So it may belong or pass to the host, and that charge may not be stable. In such a compound of Mo, HSE06's gap may be too wide as well as too narrow, and the levels' depths err with it.", "With two or more holes, this defect may have a lower structure than the search found, since the atoms around it can then bond or move in more ways than were tried. So the values that this is likeliest to change aren't given, and the others are for the structures that were found.", "The remaining notes are on the crystal's structure and ground state.", "The crystal lies 17 meV per atom above another structure of this formula, one built by analogy with a form of W₂P₂O₁₁, in space group Pnma too but with its atoms arranged differently."]}, "run_times": {"this_property": ["Our DFT code, r²SCAN single point (60 atoms, 12 k-points): 30 s on 4 vCPUs (AMD EPYC).", "Our DFT code, HSE06 single point with band energies (60 atoms, 12 k-points, bands at 2 k-points): 5.6 min on 32 vCPUs (AMD EPYC).", "Our DFT code, r²SCAN single point with band energies (60 atoms, 45 k-points, bands at 4 k-points): 19 s on 16 vCPUs (AMD EPYC).", "Our DFT code, r²SCAN DFPT Γ-point phonons, permittivity and Born charges with their ground state (60 atoms, 12 k-points, further k-points of its own for the field's response): 3.7 min on 16 vCPUs (AMD EPYC).", "pydefect, finite-size charge corrections, 15 runs: 2 to 4 s each on 4 vCPUs, summing to 44 s.", "Our DFT code, r²SCAN relaxation of a supercell's atoms, to compare its spins, 2 runs (120 atoms, 1 k-point): 4.8 min (3 steps) and 13 min (spin-polarised, 4 steps) on 4 vCPUs (Intel Xeon).", "Our DFT code, HSE06 single point of a supercell, to compare its spins, 2 runs (120 atoms, 1 k-point): 13 min (spin-polarised) and 37 min on 4 vCPUs (Intel Xeon).", "Its runs, timed or not, include those on the perfect crystal, and the semilocal search for the defect's structures."]}}